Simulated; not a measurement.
{"formula": "FrMgCoF6", "space_group": "Imma", "property": "altermagnetism and spin splitting", "method": {"name": "r²SCAN+U (U = 2.3 eV on Co)", "program": "dft", "known_error": "Its classing of a given order agreed with a second analysis for all 137 antiferromagnets in our tests, and r²SCAN overstated the largest splitting by 40% in the one metal that we set against photoemission (Yang et al., arXiv:2405.12575)."}, "notes": ["The remaining notes are on the crystal's structure and ground state.", "Nearly all the compounds of Fr from which the hull is built are copies of like elements' compounds, so a missing competing phase is likelier than usual.", "In our tests on five chlorides and bromides, the gap in r²SCAN with a U was up to 1.5 eV too narrow. We have tested no fluoride, whose gap may be several eV too narrow.", "r²SCAN+U can choose the wrong magnetic order, or give one to a crystal that really has none."], "structure": {"cell": {"a": 7.357, "b": 7.284, "c": 10.258}, "sites": [["Fr", "4e", 0, 0.25, 0.6311], ["Mg", "4a", 0, 0, 0], ["Co", "4c", 0.25, 0.25, 0.25], ["F", "4e", 0, 0.25, 0.3162], ["F", "4e", 0, 0.25, 0.9347], ["F", "16j", 0.1949, 0.0617, 0.1293]], "relaxed_in": "r²SCAN+U (U = 2.3 eV on Co)", "starting_structure": "a guess, made by putting other elements into another crystal's structure, with its cell estimated from like compounds, by learned potentials and a fit to DFT's volumes"}, "values": {"is_altermagnet": true, "largest_spin_moment_within_a_sphere_μB": 3.15, "wave_type": "d", "mean_splitting_in_the_top_1_eV_of_filled_states_eV": 0.021, "mean_splitting_in_the_bottom_1_eV_of_empty_states_eV": 0.001, "largest_splitting_in_those_filled_states_eV": 0.158, "is_clearly_below_other_sorts_of_order": true, "best_other_order_less_best_altermagnet_meV_per_magnetic_atom": 0.7}, "ground_state": {"method": "r²SCAN+U", "program": "dft", "energy_above_hull_meV_per_atom": 0, "magnetic_order": "antiferromagnetic"}, "notes_on_the_results": {"notes": ["In the calculated order, spins are opposed in all of the Co–Co pairs at 3.68 Å. The real crystal's pattern can be another.", "It is an altermagnet, of d-wave type. No translation or inversion takes one spin's atoms to the other's, but a twofold rotation does. So the two spins' bands are split, with a sign that changes across two surfaces through Γ. Of the orders that were searched, the best that isn't an altermagnet lies 0.7 meV per Co higher. That compares the best order of each sort on the structure and k-points of the search's rougher runs, and so leaves out what each gains by relaxing. An order that alternates from cell to cell is no altermagnet. For each of the 4 distinct ways to double the cell, the one that is most like this order was also run, with no atom moved from this order's own relaxed structure. The lowest of those, which alternates across the (011) planes, lies 0.7 meV per Co higher. The energy that is given for the best other order counts the lowest of the doubled cells too.", "The splittings leave out spin–orbit coupling, and are between each band and the same band of the other spin at its k-point. A mean splitting is over a mesh of 251 k-points that is skewed to keep off the planes where symmetry allows no splitting. The largest splitting found in the top 1 eV of the filled states is 0.16 eV, between −0.92 and −0.76 eV from the valence top, at a point near k = (0.5, 0.25, 0.5). Bands are paired in order of energy, which understates a splitting where they cross. Here k is in the reciprocal axes of the conventional cell."]}, "run_times": {"this_property": ["r²SCAN+U single point with band energies (18 atoms, 5×5×5 k-mesh, bands at 125 k-points, spin-polarised): 2.1 min on 16 vCPUs (Intel Xeon).", "r²SCAN+U single point, 5 runs (spin-polarised): from 37 s to 55 s (both of those: 36 atoms, 32 k-points) on 16 vCPUs, summing to 3.8 min.", "Together these used 94 vCPU-minutes."]}}